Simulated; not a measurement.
{"property": "adsorption energy", "adsorbate": "Ti(NMe2)4", "adsorbate_name": "tetrakis(dimethylamido)titanium", "adsorbate_formula": "C8H24N4Ti", "surface": "bare monoclinic ZrO₂(-111)", "series": ["Adsorption of compounds of Ti on bare monoclinic ZrO₂(-111), changing the ligands", "Adsorption of the compounds M(NMe2)4 on bare monoclinic ZrO₂(-111), changing the central atom M", "Adsorption of Ti(NMe2)4 on bare oxides, changing the oxide", "Adsorption of Ti(NMe2)4 on monoclinic ZrO₂(-111), changing how the surface is ended"], "definition": "The energy of the slab with one adsorbate, less those of the relaxed clean slab and the free adsorbate, so that a negative one means binding. It has no zero-point, thermal or spin–orbit term.", "method": "Plane-wave PAW DFT, with a dipole correction and Gaussian smearing of 0.01 eV, extrapolated to none. r²SCAN+rVV10 relaxed the slabs at a cutoff of 570 eV with the Γ point. rev-vdW-DF2, RPBE-D3, HSE06-D3 and ωB97M-V are self-consistent single points on those structures, at 510 eV (570 for ωB97M-V). D3 is the dftd3 library's, with zero damping for RPBE and Becke–Johnson damping for HSE06. The free adsorbate is in a box, at Γ, relaxed from a conformer that the learned potential OrbMol chose. The DFT code's cutoffs are the middle of a smooth edge, and its single points have its search for lower electronic states. The slab's runs have no spin, and that with the adsorbate was tested for a magnetic state.", "slab": "The slab was cut from the bulk crystal, with 3 trilayers, of which the lowest is held. Its back is bare and relaxed. Its cell has 72 O and 36 Zr, and one adsorbate on one side, which is 0.75 per nm².", "search": "The learned potential PET-MAD with D3 and another learned potential proposed poses from 240 starts and 48 further moves. DFT took a few steps in 10 trials, and went on to relax 2. The search was for the whole molecule, and didn't look for its reactions, whose products may lie much lower. Starts were put in contact, so a barrier may lie between the gas and a structure here.", "known_errors": "Against 25 measured energies of small molecules on bare MgO, TiO₂ and ZnO, r²SCAN+rVV10 passed our check. It missed them by 0.12 eV on average (20% of their mean), always binding too strongly, and changes between like cases by 0.08 eV (23%). The other methods' errors in the energies were 9% in rev-vdW-DF2, 17% in RPBE-D3, 24% in HSE06-D3 and 19% in ωB97M-V. None of those adsorbates had Ti, so this case counts as unchecked. In 76 adsorptions of molecules on silicon and, less often, its oxide and nitride, mostly weak ones, the mean differences from our values corrected to CCSD(T) were 8% (0.05 eV) for r²SCAN+rVV10, 10% for rev-vdW-DF2, 12% for ωB97M-V, 15% for RPBE-D3 and 17% for HSE06-D3. In 70 random cases, two searches that were at least as thorough as this one differed by over 0.05 eV in five (by up to 1.2 eV, or about 50%), and in a sixth only one of them found a minimum with the molecule whole. So a lower structure is missed in a few per cent or more. In 25 cases, 1.3 to 2 times the area moved the energy by 0.02 eV on average (1%), and 0.19 at most. In 27 cases on nine crystalline faces, a slab half as thick again moved it by 0.01 eV on average (1%) and 0.08 at most, but on rutile TiO₂(110) the thickness moved it by up to 0.3 eV (12%).", "adsorption_energy_eV": {"r²SCAN+rVV10": -3.02, "rev-vdW-DF2": -2.41, "RPBE-D3": -2.36, "HSE06-D3": -3.22, "ωB97M-V": -3.3}, "agreement": "The 5 functionals agree on the sign. They span 0.94 eV, or 31% of r²SCAN+rVV10's value.", "log10_of_the_desorption_rate_per_s": {"about": "Only an estimate, which takes the binding energy for the barrier. Its prefactor of 1e16 per second is assumed, and could be off by two or three powers of ten. Each 0.1 eV of error in the energy is about another, and r²SCAN+rVV10 mostly binds too strongly, so the true rate is probably higher, and may lie outside the range. A reaction may come first.", "150 °C": {"r²SCAN+rVV10": -20, "range_over_the_functionals": [-23, -12]}, "300 °C": {"r²SCAN+rVV10": -11, "range_over_the_functionals": [-13, -5]}}, "in_r²SCAN+rVV10": {"geometry": {"about": "A bond here is a distance within 0.4 Å of the sum of two covalent radii, or 0.3 Å with H.", "binding": "Its Ti is bonded to 2 O of the surface; 2 of its N are each bonded to 1 Zr of the surface.", "bonds_to_the_surface": {"adsorbate Ti (which had bonds to 4 N) to surface O (which had bonds to 2 Zr)": {"ang": [2.06], "bond_index_ICOBI": [0.51]}, "adsorbate N (which had bonds to 2 C and 1 Ti) to surface Zr (which had bonds to 6 O)": {"ang": [2.29, 2.33], "bond_index_ICOBI": [0.48, 0.47]}, "adsorbate Ti (which had bonds to 4 N) to surface O (which had bonds to 3 Zr)": {"ang": [2.3], "bond_index_ICOBI": [0.25]}}, "height_of_its_lowest_N_over_the_outermost_O_ang": 1.05, "its_most_changed_bonds_free_and_adsorbed_ang": {"Ti–N": [[1.913, 2.208], [1.913, 2.131], [1.913, 1.954], [1.913, 1.923]], "C–N": [[1.442, 1.473], [1.442, 1.46], [1.447, 1.46], [1.442, 1.452]], "C–H": [[1.1, 1.114], [1.09, 1.083], [1.094, 1.087], [1.101, 1.094]]}, "largest_move_in_the_slab_but_for_H_ang": {"O": 0.37}, "shortest_distance_to_its_periodic_images_ang": 4.32}, "parts_of_the_energy_eV": {"straining_the_slab": 1.34, "straining_the_adsorbate": 2.89, "between_its_periodic_images_without_the_slab": 0.0, "joining_the_two_in_those_shapes": -7.25}, "rVV10's_term_within_the_whole_eV": -1.13, "bader_charges_e": {"net_on_the_adsorbate's_atoms": 0.07, "at_its_closest_bonds_before_and_after": {"surface O (which had bonds to 2 Zr)": [-1.21, -1.29], "adsorbate N (which had bonds to 2 C and 1 Ti)": [-1.22, -1.24], "surface Zr (which had bonds to 6 O)": [2.65, 2.65], "adsorbate Ti (which had bonds to 4 N)": [2.07, 2.18]}}, "dipole_of_the_free_adsorbate_debye": 0.01, "shift_of_the_vacuum_level_on_adsorption_eV": -0.72, "structure": {"about": "In Å, from the slab's nearest atom, with z along the outward normal.", "cell_ang": [[11.97, 0.0, 0.0], [-4.981, 11.115, 0.0], [0.0, 0.0, 33.0]], "adsorbate": ["Ti -1.32 -0.64 1.44", "C 0.39 -3.07 1.12", "N -1.02 -2.78 0.97", "C -1.70 -3.73 1.87", "H 0.70 -3.08 2.17", "H 0.63 -4.10 0.77", "H 1.03 -2.32 0.63", "H -1.40 -4.76 1.61", "H -2.77 -3.67 1.80", "H -1.40 -3.57 2.91", "C -3.21 -0.59 3.77", "N -2.96 -1.05 2.42", "C -4.18 -1.62 1.89", "H -3.33 -1.43 4.47", "H -2.40 0.04 4.14", "H -4.14 0.00 3.83", "H -4.02 -2.15 0.95", "H -4.95 -0.85 1.71", "H -4.62 -2.35 2.58", "C 1.32 -0.07 2.73", "N -0.02 -0.62 2.85", "C -0.14 -1.30 4.12", "H 1.47 0.39 1.75", "H 2.08 -0.86 2.85", "H 1.51 0.68 3.51", "H -1.09 -1.83 4.21", "H 0.67 -2.04 4.25", "H -0.06 -0.60 4.97", "C -3.19 1.81 1.68", "N -1.84 1.43 1.30", "C -0.91 2.33 1.97", "H -3.94 1.19 1.16", "H -3.36 1.68 2.75", "H -3.40 2.85 1.43", "H 0.12 2.12 1.68", "H -1.13 3.38 1.70", "H -0.99 2.25 3.06"], "nearest_atoms_of_the_slab": ["O 0.00 0.00 0.00", "Zr -1.46 1.32 -0.95", "O -2.58 -0.67 -0.48", "O -2.52 3.21 -0.68", "Zr -1.96 -2.80 -1.16", "Zr 1.17 -4.00 -1.58", "O 0.00 -2.20 -1.60", "O -0.76 -4.59 -1.21", "O -3.21 -4.39 -0.55", "O -6.16 -3.42 -0.10", "O -0.04 2.86 -0.96", "O -5.49 4.03 -0.11", "Zr 1.23 -0.56 -1.59", "O 3.08 -4.41 -0.68", "O 3.09 -0.61 -0.53", "O -4.00 -2.29 -1.97", "O -5.62 1.51 -1.24", "O -6.40 -0.82 -0.98", "Zr -4.48 -0.30 -1.47", "Zr -2.06 -6.22 -1.02", "Zr -4.43 3.20 -1.57", "O 2.42 -2.40 -2.25", "Zr -1.31 4.72 -1.30", "Zr -5.05 -4.23 -1.54", "O -3.24 1.27 -2.20", "O 1.60 -5.97 -2.11", "Zr 4.29 -2.52 -1.00", "Zr 1.85 3.39 -1.54"]}}, "orbital_levels_from_the_vacuum_eV": {"about": "A thin slab's edges differ from a thick crystal's, and may be those of either face. An empty level within 1.2 eV of the vacuum is left out.", "r²SCAN+rVV10": {"clean_slab_over_the_whole_zone": {"highest_filled": -6.85, "lowest_empty": -2.74}, "free_adsorbate": {"highest_filled": -4.76, "lowest_empty": -1.29}, "with_the_adsorbate_on_the_mesh": {"highest_filled": -4.69, "lowest_empty": -2.38, "shares_of_those_on_the_adsorbate": [0.94, 0.85]}}, "HSE06": {"clean_slab_over_the_whole_zone": {"highest_filled": -7.54, "lowest_empty": -2.34}, "free_adsorbate": {"highest_filled": -5.4}, "with_the_adsorbate_on_the_mesh": {"highest_filled": -5.26, "lowest_empty": -1.82, "shares_of_those_on_the_adsorbate": [0.95, 0.68]}}}, "runs_below": "They are those on the slab with its adsorbate, and any that ran out of memory. The references' had like inputs, and are left out with their warnings. The first steps were stopped after six on purpose, which the DFT code can call a failure.", "run_times": ["run in the DFT code that needed more memory, 2 runs: 79 to 253 s each on 8 vCPUs (AMD EPYC).", "relaxations with a learned potential, and not DFT (145 atoms): 34 s on one shared H100.", "search for poses with the learned potential PET-MAD-S 1.6.0 and D3 (145 atoms): 2,397 s on 16 vCPUs (AMD EPYC).", "r²SCAN+rVV10 first steps from several poses in the DFT code, 3 runs (145 atoms): 341 to 752 s each on 8 vCPUs (AMD EPYC, Intel Xeon).", "r²SCAN+rVV10 relaxation, 2 runs (145 atoms): 234 to 475 s each on 8 vCPUs (AMD EPYC).", "r²SCAN+rVV10 single point (145 atoms): 369 s on 16 vCPUs (Intel Xeon).", "rev-vdW-DF2 and RPBE single points (145 atoms): 84 s on 8 vCPUs (AMD EPYC).", "HSE06 single point (145 atoms): 16 s on one H200.", "ωB97M-V single point (145 atoms): 40 s on one H200."]}